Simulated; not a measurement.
{"formula": "SrCaAg2Bi2", "space_group": "P-3m1", "property": "band gap", "method": {"name": "HSE06, without phonons or spin–orbit coupling, but for the values that name the coupling", "program": "dft", "known_error": "In our tests HSE06 closed several narrow gaps, of up to 0.3 eV, and an optical one of 0.75 eV. A zero can also be false where the real crystal has a lower symmetry."}, "caution": "The crystal's structure or ground state is in some doubt; see the notes after the results.", "structure": {"cell": {"a": 4.848, "c": 8.229}, "sites": [["Sr", "1a", 0, 0, 0], ["Ca", "1b", 0, 0, 0.5], ["Ag", "2d", "1/3", "2/3", 0.2961], ["Bi", "2d", "1/3", "2/3", 0.7469]], "relaxed_in": "r²SCAN+rVV10", "starting_structure": "a calculated one from the Alexandria database"}, "values": {"band_gap_eV": 0.0, "band_gap_with_spin_orbit_eV": 0.0}, "ground_state": {"method": "r²SCAN+rVV10", "program": "dft", "energy_above_hull_meV_per_atom": 15, "band_gap_eV": 0.0, "band_gap_with_spin_orbit_eV": 0.0, "magnetic_order": "none"}, "notes_on_the_results": {"notes": ["The bands touch, cross or nearly do, so any gap is under 0.05 eV.", "The band edges aren't followed once the gap has closed, so how far the bands overlap or have crossed is unknown.", "When HSE06 is made self-consistent with spin–orbit coupling, any gap is still under 0.05 eV.", "The remaining notes are on the crystal's structure and ground state.", "The ground state's bands, in r²SCAN+rVV10, touch or overlap only slightly, and that functional can close a real gap.", "Spin–orbit coupling takes the ground state's density of states at the Fermi level from 0.02 to 0.05 per eV per atom."]}, "run_times": {"this_property": ["HSE06 single point with band energies (6 atoms, 144 k-points, bands at 3 k-points): 28 s on 16 vCPUs (Intel Xeon).", "HSE06+SOC single point with band energies (6 atoms, 144 k-points, bands at 2 k-points): 4.1 min on 16 vCPUs (AMD EPYC).", "Together these used 73 vCPU-minutes."]}}